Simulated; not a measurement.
{"formula": "YAg2BiS4", "space_group": "P2/m", "property": "large polarons", "method": {"name": "r²SCAN, by Fröhlich's model and Feynman's solution of it, from the band masses, the Born charges and the vibrations at Γ", "program": "dft", "known_error": "In our tests on six simple semiconductors and halides, the electrons' coupling lay within 20% of the value that follows from measurements in five (listed by Devreese, arXiv:cond-mat/0004497) and was half of it in CuCl (whose measured phonon we took from memory), and holes, edges of d or f bands and compounds of Pb, Bi or Po weren't tested."}, "notes": ["Spin–orbit coupling is left out. Where an edge is made of the levels of Bi, other than s levels, it can change that carrier's mass severalfold, and the other values change with the mass.", "Masses are in electron masses, at the polar phonons' energy from each band edge, and α is the Fröhlich coupling. The model leaves out short-range forces, which can trap a carrier whatever its α.", "Here k is in the reciprocal vectors of the cell that is given.", "The remaining notes are on the crystal's structure and ground state.", "r²SCAN puts Cu's and Ag's filled d levels too high, so such a compound's gap is typically 0.6 to 1.1 eV too narrow, and can close.", "With spin–orbit coupling a gap in r²SCAN is usually too narrow, so it needn't be nearer the real one than the gap without."], "caution": "Some of these results are doubtful; see the notes after them.", "values": {"electron_frohlich_coupling": 0.911, "electron_polaron_binding_meV": 23, "electron_polaron_mass_m_e": 0.29, "hole_frohlich_coupling": 1.04, "hole_polaron_binding_meV": 27, "hole_polaron_mass_m_e": 0.34, "mean_longitudinal_polar_phonon_meV": 25}, "structure": {"cell": {"a": 6.665, "b": 4.013, "c": 6.997, "beta": 110.72}, "sites": [["Ag", "1a", 0, 0, 0], ["Ag", "1f", 0, 0.5, 0.5], ["Y", "1e", 0.5, 0.5, 0], ["Bi", "1g", 0.5, 0, 0.5], ["S", "2m", 0.2561, 0, 0.756], ["S", "2n", 0.2485, 0.5, 0.2413]], "relaxed_in": "r²SCAN", "starting_structure": "a calculated one from the Alexandria database"}, "ground_state": {"method": "r²SCAN", "program": "dft", "energy_above_hull_meV_per_atom": 26, "magnetic_order": "none"}, "notes_on_the_results": {"notes": ["ε∞ is 10.24 and ε₀ is 47.9, and 1/ε∞ − 1/ε₀, as a mean over directions, is 0.0761. The longitudinal polar modes that screen most lie between 10 and 34 meV. One mean stands for them only roughly.", "Electrons, at the zone-boundary point k = (0, 0, 0.5): the conductivity mass is 0.24, and α uses ⟨√m⟩² = 0.25. Summed over the polar modes, α is 0.91, and with a mean phonon of 25 meV the length √(ħ/2mω) is 24.4 Å. The polaron is bound by 23.4 meV, and its mass is 0.29. Another valley at the zone-boundary point k = (0.5, 0, 0), 0.06 eV further from the gap, is left out.", "Holes, at the zone-boundary point k = (0, 0.5, 0): the conductivity mass is 0.26, and α uses ⟨√m⟩² = 0.33. Summed over the polar modes, α is 1.04, and with a mean phonon of 25 meV the length √(ħ/2mω) is 21.5 Å. The polaron is bound by 26.6 meV, and its mass is 0.34. With the band's anisotropy, the coupling is taken to add to the polaron's mass as α = 1.31 would in a round band. By direction and band, the masses run from about 0.12 to 0.74 or more, so one mass stands for them only roughly.", "With so narrow a calculated gap, ε∞ and a light band's mass can be far off, and the polarons' values with them."]}, "run_times": {"this_property": ["r²SCAN DFPT Γ-point phonons, permittivity and Born charges with their ground state (8 atoms, 96 k-points, 462-point k-mesh for the density and further k-points of its own for the field's response): 1.9 min on 16 vCPUs (Intel Xeon).", "r²SCAN single point with band energies, 7 runs (8 atoms, 54 k-points): from 7 s (bands at 15 k-points) to 20 s (bands at 105 k-points) on 4 vCPUs (Intel Xeon), summing to 82 s.", "Together these used 36 vCPU-minutes."]}}